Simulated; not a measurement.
{"material": "Pd(111) on WSi₂(110) (molybdenum disilicide structure)", "family": "metal films on ceramics with which they would react", "design": {"metal": "Pd(111)", "substrate": "WSi2(110)"}, "interface": "Pd(111) on WSi₂(110) (molybdenum disilicide structure)", "metal_structure": "fcc", "model": "A clean film on a clean face, at 0 K. It is strained to a common cell with at least six of its atoms to a layer, and never to a smaller one or a multiple of that, even where the two lattices match, so it usually meets the face at many different sites. The work of adhesion is the work to part them, or twice the metal's surface energy if that is less. The contact angle follows from it by the Young–Dupré equation.", "method": "r²SCAN+rVV10 with PAW at 450 eV, in the DFT code. The learned potential PET-MAD searched for the face's reconstruction and the film's placing, and DFT relaxed the lowest that it found, with the ceramic's lower half held and the film's outer layers rigid. There is no dipole correction. Each material's crystal and surface energy, and an insulator's band edges, were calculated once beforehand, and aren't among this design's timed runs.", "check_against_measurements": {"summary": "This method failed its check. On 45 pairs that would react, changes in the work of adhesion were 1.3 J/m² from those of liquid drops, mostly read at second hand, where 0.45 was allowed and predicting none gives 0.94. Under half of the large changes had the right sign. The drops' works were divided by 0.78, for temperature. A real drop lies on the products of its reaction, while this film lies on the unreacted crystal. The angle was not scored, and the height and any barrier are unchecked.", "properties": {}}, "work_of_adhesion_J_per_m2": 3.78, "work_to_part_J_per_m2": 4.67, "work_to_part_before_sides_relax_J_per_m2": 4.82, "work_to_part_by_PET_MAD_J_per_m2": 3.89, "given_back_as_sides_relax_J_per_m2": {"film": 0.07, "ceramic": 0.07}, "contact_angle_degrees": 0, "metal_surface_energy_J_per_m2": 1.89, "ceramic_surface_energy_mean_of_both_faces_J_per_m2": 2.69, "first_layer_above_highest_ceramic_atom_angstrom": 2.05, "first_layer_to_nearest_ceramic_atom": {"Pd–W": {"least_angstrom": 2.62, "mean_angstrom": 2.72, "film_atoms": 16, "film_atoms_near_the_least": 14, "near_means_within_angstrom": 0.35}, "Pd–Si": {"least_angstrom": 2.37, "mean_angstrom": 2.49, "film_atoms": 16, "film_atoms_near_the_least": 16, "near_means_within_angstrom": 0.35}}, "in_the_top_angstrom_of_a_cell_of_the_bare_face": "2 Si and 1 W", "area_angstrom2": 106.0, "film_principal_strains": [0.0623, -0.0489], "angle_as_laid_between_film_shortest_in_plane_bond_and_face_shortest_repeat_degrees": 27.0, "k_mesh": [6, 1, 1], "crystals": ["WSi₂ is indexed in I4/mmm, with a = 3.205 Å, c = 7.796 Å, as DFT relaxed it. It started from the Crystallography Open Database's entry 1532195, which PET-MAD relaxed first."], "structure_relaxed_by_PET_MAD": {"cell_angstrom": [[-2.279, 3.919, 0.0], [-20.217, -11.756, 0.0], [0.0, 0.0, 26.772]], "elements": ["W", "W", "W", "W", "W", "W", "Si", "Si", "Si", "Si", "Si", "Si", "Si", "Si", "Si", "Si", "Si", "Si", "W", "W", "W", "W", "W", "W", "Si", "Si", "Si", "Si", "Si", "Si", "Si", "Si", "Si", "Si", "Si", "Si", "W", "W", "W", "W", "W", "W", "Si", "Si", "Si", "Si", "Si", "Si", "Si", "Si", "Si", "Si", "Si", "Si", "W", "W", "W", "W", "W", "W", "Si", "Si", "Si", "Si", "Si", "Si", "Si", "Si", "Si", "Si", "Si", "Si", "Pd", "Pd", "Pd", "Pd", "Pd", "Pd", "Pd", "Pd", "Pd", "Pd", "Pd", "Pd", "Pd", "Pd", "Pd", "Pd", "Pd", "Pd", "Pd", "Pd", "Pd", "Pd", "Pd", "Pd", "Pd", "Pd", "Pd", "Pd", "Pd", "Pd", "Pd", "Pd", "Pd", "Pd", "Pd", "Pd", "Pd", "Pd", "Pd", "Pd", "Pd", "Pd", "Pd", "Pd", "Pd", "Pd", "Pd", "Pd", "Pd", "Pd", "Pd", "Pd", "Pd", "Pd", "Pd", "Pd", "Pd", "Pd", "Pd", "Pd", "Pd", "Pd", "Pd", "Pd"], "positions_angstrom": [[-14.617, -5.879, 5.678], [-12.387, -1.961, 5.678], [-7.878, -1.961, 5.678], [-5.648, 1.958, 5.678], [-1.139, 1.958, 5.678], [-19.126, -5.879, 5.678], [-12.336, -4.553, 5.501], [-10.106, -0.634, 5.501], [-5.597, -0.634, 5.501], [-3.366, 3.285, 5.501], [-19.075, -8.472, 5.501], [-16.844, -4.553, 5.501], [-16.899, -7.206, 5.5], [-14.669, -3.287, 5.5], [-10.16, -3.287, 5.5], [-7.93, 0.632, 5.5], [-3.421, 0.632, 5.5], [-21.408, -7.206, 5.5], [-17.987, -7.838, 7.82], [-13.478, -7.838, 7.82], [-11.248, -3.919, 7.82], [-6.739, -3.919, 7.82], [-4.509, -0.0, 7.82], [0.0, 0.0, 7.82], [-15.731, -6.526, 7.82], [-11.222, -6.526, 7.82], [-8.992, -2.607, 7.82], [-4.483, -2.607, 7.82], [-2.253, 1.312, 7.82], [-17.961, -10.444, 7.82], [-13.504, -5.231, 7.82], [-8.995, -5.231, 7.82], [-6.765, -1.312, 7.82], [-2.256, -1.312, 7.82], [-20.243, -9.15, 7.82], [-15.734, -9.15, 7.82], [-14.602, -5.905, 10.07], [-10.1, -5.893, 10.066], [-7.887, -1.943, 10.066], [-3.387, -1.932, 10.068], [-1.151, 1.972, 10.066], [-16.839, -9.813, 10.066], [-12.358, -4.593, 10.078], [-7.862, -4.562, 10.068], [-5.648, -0.629, 10.074], [-1.135, -0.636, 10.078], [-19.101, -8.501, 10.068], [-14.586, -8.519, 10.075], [-16.853, -7.207, 10.08], [-12.338, -7.211, 10.076], [-10.123, -3.278, 10.069], [-5.628, -3.248, 10.079], [-3.401, 0.677, 10.076], [-19.104, -11.101, 10.07], [-17.98, -7.878, 12.274], [-15.728, -3.97, 12.254], [-11.218, -3.947, 12.274], [-9.043, 0.026, 12.275], [-4.541, 0.049, 12.254], [-2.294, 3.95, 12.276], [-15.694, -6.642, 12.369], [-13.487, -2.663, 12.404], [-9.039, -2.533, 12.321], [-6.842, 1.401, 12.369], [-2.294, 1.344, 12.398], [-20.201, -6.609, 12.322], [-13.423, -5.322, 12.371], [-11.225, -1.388, 12.325], [-6.78, -1.258, 12.402], [-4.579, 2.718, 12.367], [-20.286, -9.076, 12.326], [-17.972, -5.273, 12.408], [-16.231, -0.195, 14.418], [-13.814, -1.442, 14.547], [-18.754, -1.663, 14.419], [-16.373, -2.856, 14.545], [-21.277, -3.131, 14.573], [-18.867, -4.38, 14.545], [-23.748, -4.698, 14.574], [-21.375, -5.874, 14.267], [-26.278, -6.158, 14.413], [-23.892, -7.361, 14.547], [-28.81, -7.631, 14.42], [-26.38, -8.897, 14.547], [-31.335, -9.109, 14.575], [-28.948, -10.302, 14.543], [-33.925, -10.483, 14.572], [-31.489, -11.753, 14.266], [-14.77, -2.712, 16.783], [-14.663, -0.018, 16.784], [-17.288, -4.176, 16.783], [-17.178, -1.469, 16.77], [-19.842, -5.65, 16.775], [-19.682, -2.938, 16.785], [-22.312, -7.109, 16.76], [-22.203, -4.439, 16.788], [-24.854, -8.611, 16.793], [-24.757, -5.913, 16.79], [-27.389, -10.084, 16.792], [-27.264, -7.382, 16.751], [-29.953, -11.55, 16.758], [-29.782, -8.836, 16.79], [-32.443, -12.977, 16.774], [-32.328, -10.325, 16.787], [-15.587, -1.297, 19.025], [-13.184, -2.521, 19.025], [-18.114, -2.766, 19.025], [-15.711, -3.991, 19.025], [-20.641, -4.236, 19.025], [-18.238, -5.46, 19.025], [-23.168, -5.705, 19.025], [-20.766, -6.93, 19.025], [-25.696, -7.175, 19.025], [-23.293, -8.4, 19.025], [-28.223, -8.644, 19.025], [-25.82, -9.869, 19.025], [-30.75, -10.114, 19.025], [-28.347, -11.339, 19.025], [-33.277, -11.584, 19.025], [-30.874, -12.808, 19.025], [-16.347, 0.01, 21.272], [-13.944, -1.215, 21.272], [-18.874, -1.46, 21.272], [-16.471, -2.685, 21.272], [-21.401, -2.93, 21.272], [-18.998, -4.154, 21.272], [-23.928, -4.399, 21.272], [-21.525, -5.624, 21.272], [-26.455, -5.869, 21.272], [-24.052, -7.093, 21.272], [-28.982, -7.338, 21.272], [-26.579, -8.563, 21.272], [-31.509, -8.808, 21.272], [-29.106, -10.032, 21.272], [-34.036, -10.277, 21.272], [-31.634, -11.502, 21.272]]}, "structure_relaxed_by_DFT": {"cell_angstrom": [[-2.279, 3.919, 0.0], [-20.217, -11.756, 0.0], [0.0, 0.0, 26.772]], "elements": ["W", "W", "W", "W", "W", "W", "Si", "Si", "Si", "Si", "Si", "Si", "Si", "Si", "Si", "Si", "Si", "Si", "W", "W", "W", "W", "W", "W", "Si", "Si", "Si", "Si", "Si", "Si", "Si", "Si", "Si", "Si", "Si", "Si", "W", "W", "W", "W", "W", "W", "Si", "Si", "Si", "Si", "Si", "Si", "Si", "Si", "Si", "Si", "Si", "Si", "W", "W", "W", "W", "W", "W", "Si", "Si", "Si", "Si", "Si", "Si", "Si", "Si", "Si", "Si", "Si", "Si", "Pd", "Pd", "Pd", "Pd", "Pd", "Pd", "Pd", "Pd", "Pd", "Pd", "Pd", "Pd", "Pd", "Pd", "Pd", "Pd", "Pd", "Pd", "Pd", "Pd", "Pd", "Pd", "Pd", "Pd", "Pd", "Pd", "Pd", "Pd", "Pd", "Pd", "Pd", "Pd", "Pd", "Pd", "Pd", "Pd", "Pd", "Pd", "Pd", "Pd", "Pd", "Pd", "Pd", "Pd", "Pd", "Pd", "Pd", "Pd", "Pd", "Pd", "Pd", "Pd", "Pd", "Pd", "Pd", "Pd", "Pd", "Pd", "Pd", "Pd", "Pd", "Pd", "Pd", "Pd"], "positions_angstrom": [[-14.617, -5.879, 5.678], [-12.387, -1.961, 5.678], [-7.878, -1.961, 5.678], [-5.648, 1.958, 5.678], [-1.139, 1.958, 5.678], [-19.126, -5.879, 5.678], [-12.336, -4.553, 5.501], [-10.106, -0.634, 5.501], [-5.597, -0.634, 5.501], [-3.366, 3.285, 5.501], [-19.075, -8.472, 5.501], [-16.844, -4.553, 5.501], [-16.899, -7.206, 5.5], [-14.669, -3.287, 5.5], [-10.16, -3.287, 5.5], [-7.93, 0.632, 5.5], [-3.421, 0.632, 5.5], [-21.408, -7.206, 5.5], [-17.987, -7.838, 7.82], [-13.478, -7.838, 7.82], [-11.248, -3.919, 7.82], [-6.739, -3.919, 7.82], [-4.509, 0.0, 7.82], [0.0, 0.0, 7.82], [-15.731, -6.526, 7.82], [-11.222, -6.526, 7.82], [-8.992, -2.607, 7.82], [-4.483, -2.607, 7.82], [-2.253, 1.312, 7.82], [-17.961, -10.444, 7.82], [-13.504, -5.231, 7.82], [-8.995, -5.231, 7.82], [-6.765, -1.312, 7.82], [-2.256, -1.312, 7.82], [-20.243, -9.15, 7.82], [-15.734, -9.15, 7.82], [-14.596, -5.914, 10.088], [-10.097, -5.898, 10.083], [-7.886, -1.942, 10.082], [-3.387, -1.928, 10.086], [-1.15, 1.975, 10.083], [-16.835, -9.817, 10.083], [-12.354, -4.593, 10.095], [-7.863, -4.559, 10.08], [-5.647, -0.625, 10.09], [-1.131, -0.633, 10.093], [-19.098, -8.502, 10.08], [-14.581, -8.522, 10.091], [-16.852, -7.209, 10.095], [-12.336, -7.217, 10.091], [-10.12, -3.282, 10.08], [-5.629, -3.248, 10.093], [-3.402, 0.681, 10.09], [-19.103, -11.096, 10.08], [-17.983, -7.875, 12.29], [-15.732, -3.962, 12.272], [-11.217, -3.941, 12.29], [-9.038, 0.018, 12.29], [-4.529, 0.036, 12.272], [-2.285, 3.946, 12.29], [-15.684, -6.635, 12.405], [-13.479, -2.665, 12.427], [-9.021, -2.536, 12.347], [-6.826, 1.4, 12.397], [-2.288, 1.35, 12.42], [-20.192, -6.598, 12.344], [-13.431, -5.325, 12.403], [-11.234, -1.389, 12.343], [-6.78, -1.262, 12.421], [-4.579, 2.706, 12.396], [-20.289, -9.088, 12.347], [-17.972, -5.278, 12.426], [-16.229, -0.203, 14.404], [-13.8, -1.444, 14.532], [-18.751, -1.668, 14.406], [-16.369, -2.863, 14.565], [-21.273, -3.138, 14.573], [-18.874, -4.393, 14.531], [-23.761, -4.714, 14.57], [-21.376, -5.887, 14.272], [-26.278, -6.176, 14.396], [-23.889, -7.37, 14.531], [-28.805, -7.646, 14.397], [-26.38, -8.909, 14.56], [-31.32, -9.111, 14.57], [-28.948, -10.313, 14.53], [-33.92, -10.494, 14.573], [-31.48, -11.765, 14.271], [-14.768, -2.717, 16.777], [-14.663, -0.025, 16.772], [-17.287, -4.182, 16.777], [-17.177, -1.472, 16.764], [-19.84, -5.649, 16.768], [-19.678, -2.941, 16.772], [-22.316, -7.115, 16.749], [-22.202, -4.438, 16.78], [-24.852, -8.611, 16.786], [-24.76, -5.916, 16.781], [-27.393, -10.089, 16.786], [-27.264, -7.388, 16.74], [-29.947, -11.553, 16.749], [-29.78, -8.836, 16.781], [-32.446, -12.979, 16.768], [-32.33, -10.328, 16.78], [-15.597, -1.281, 19.001], [-13.194, -2.505, 19.001], [-18.124, -2.75, 19.001], [-15.721, -3.975, 19.001], [-20.651, -4.22, 19.001], [-18.248, -5.444, 19.001], [-23.178, -5.689, 19.001], [-20.775, -6.914, 19.001], [-25.705, -7.159, 19.001], [-23.302, -8.383, 19.001], [-28.232, -8.628, 19.001], [-25.829, -9.853, 19.001], [-30.759, -10.098, 19.001], [-28.356, -11.322, 19.001], [-33.286, -11.567, 19.001], [-30.883, -12.792, 19.001], [-16.356, 0.026, 21.248], [-13.953, -1.199, 21.248], [-18.883, -1.444, 21.248], [-16.48, -2.668, 21.248], [-21.41, -2.913, 21.248], [-19.007, -4.138, 21.248], [-23.937, -4.383, 21.248], [-21.534, -5.608, 21.248], [-26.464, -5.852, 21.248], [-24.062, -7.077, 21.248], [-28.992, -7.322, 21.248], [-26.589, -8.547, 21.248], [-31.519, -8.792, 21.248], [-29.116, -10.016, 21.248], [-34.046, -10.261, 21.248], [-31.643, -11.486, 21.248]]}, "work_of_adhesion_is_capped": "The calculated work to part is larger than the metal's own work of cohesion, so the work of adhesion is the latter. The work to part is the interface's, and a margin of under about 0.1 J/m² doesn't settle which would break first.", "notes_on_the_results": {"warnings": ["By PET-MAD's energies of known phases, these two would react, by 0.45 eV an atom. This is their contact before any new phase has grown."]}, "run_times": ["search of a film's placings with PET-MAD (136 atoms): 108 s on 16 vCPUs (AMD EPYC).", "r²SCAN+rVV10 relaxation of a slab, 5 runs (64 to 136 atoms): 63 to 265 s each on 16 vCPUs (Intel Xeon)."]}